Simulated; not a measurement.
{"formula": "Tb2S3", "space_group": "Pnma", "property": "infrared spectrum", "method": {"name": "r²SCAN, from the harmonic vibrations at Γ and the Born charges", "program": "our DFT code", "known_error": "In our tests of r²SCAN on 200 measured infrared and Raman lines of 41 crystals, half of the frequencies were within 1.6% and nine in ten within 7%, soft ones worst, but no intensity was compared with a measurement; none of those tests used our PAW files with 4f in the core."}, "notes": ["By symmetry, the optical modes are 10Ag + 5B1g + 10B2g + 5B3g, seen in Raman spectra alone; 9B1u + 4B2u + 9B3u, seen in infrared spectra alone; and 5Au, seen in neither.", "Only a few kinds of bond are examined in naming a mode's motion, so it may also stretch others.", "The lines are at their harmonic, transverse frequencies. Stability away from Γ wasn't calculated. Intensities are areas, averaged over directions and for a mole of the formula as it's written. A relative one has the largest as 100, and is null where symmetry forbids the line. Brackets give the direction of the field that is absorbed. Only the main shares of the kinetic energy are given.", "The remaining notes are on the crystal's structure and ground state.", "Tb is calculated as trivalent, with its 4f electrons held in the core, so their moment and levels are left out. Its PAW file is pslibrary's, regenerated with an added f projector that was set by agreement with VASP."], "caution": "Some of these results are doubtful; see the notes after them.", "structure": {"cell": {"a": 7.329, "b": 3.901, "c": 15.232}, "sites": [["Tb", "4c", 0.1406, 0.25, 0.2046], ["Tb", "4c", 0.2659, 0.25, 0.9572], ["S", "4c", 0.0102, 0.25, 0.3924], ["S", "4c", 0.1508, 0.25, 0.7815], ["S", "4c", 0.3763, 0.25, 0.5677]], "relaxed_in": "r²SCAN", "starting_structure": "a calculated one from the Materials Project"}, "values": {"infrared_active_lines": 22, "strongest_line_cm-1": 207, "its_intensity_km_per_mol": 633, "total_intensity_km_per_mol": 2524, "highest_polar_longitudinal_frequency_cm-1": 347, "lines": [{"frequency_cm-1": 44, "symmetry": "Ag", "relative_intensity": null, "raman_active": true, "kinetic_energy": "Tb 90%"}, {"frequency_cm-1": 49, "symmetry": "Au", "relative_intensity": null, "raman_active": false, "kinetic_energy": "Tb 80%, S 20%"}, {"frequency_cm-1": 55, "symmetry": "B1g", "relative_intensity": null, "raman_active": true, "kinetic_energy": "Tb 85%, S 15%"}, {"frequency_cm-1": 57, "symmetry": "B1u (∥ c)", "relative_intensity": 0, "raman_active": false, "kinetic_energy": "Tb 82%, S 18%"}, {"frequency_cm-1": 67, "symmetry": "B3u (∥ a)", "relative_intensity": 2, "raman_active": false, "kinetic_energy": "Tb 91%"}, {"frequency_cm-1": 77, "symmetry": "B2u (∥ b)", "relative_intensity": 0, "raman_active": false, "kinetic_energy": "Tb 91%"}, {"frequency_cm-1": 78, "symmetry": "B2g", "relative_intensity": null, "raman_active": true, "kinetic_energy": "Tb 94%"}, {"frequency_cm-1": 78, "symmetry": "Ag", "relative_intensity": null, "raman_active": true, "kinetic_energy": "Tb 93%"}, {"frequency_cm-1": 79, "symmetry": "B3g", "relative_intensity": null, "raman_active": true, "kinetic_energy": "Tb 92%"}, {"frequency_cm-1": 84, "symmetry": "B1g", "relative_intensity": null, "raman_active": true, "kinetic_energy": "Tb 92%"}, {"frequency_cm-1": 85, "symmetry": "Au", "relative_intensity": null, "raman_active": false, "kinetic_energy": "Tb 96%"}, {"frequency_cm-1": 89, "symmetry": "B3g", "relative_intensity": null, "raman_active": true, "kinetic_energy": "Tb 96%"}, {"frequency_cm-1": 92, "symmetry": "B3u (∥ a)", "relative_intensity": 0, "raman_active": false, "kinetic_energy": "Tb 86%"}, {"frequency_cm-1": 92, "symmetry": "B2g", "relative_intensity": null, "raman_active": true, "kinetic_energy": "Tb 87%"}, {"frequency_cm-1": 99, "symmetry": "Ag", "relative_intensity": null, "raman_active": true, "kinetic_energy": "Tb 94%"}, {"frequency_cm-1": 113, "symmetry": "B1u (∥ c)", "relative_intensity": 19, "raman_active": false, "kinetic_energy": "Tb 84%, S 16%"}, {"frequency_cm-1": 115, "symmetry": "B3u (∥ a)", "relative_intensity": 1, "raman_active": false, "kinetic_energy": "Tb 94%"}, {"frequency_cm-1": 126, "symmetry": "B2g", "relative_intensity": null, "raman_active": true, "kinetic_energy": "Tb 92%"}, {"frequency_cm-1": 142, "symmetry": "B2g", "relative_intensity": null, "raman_active": true, "kinetic_energy": "Tb 94%"}, {"frequency_cm-1": 143, "symmetry": "Ag", "relative_intensity": null, "raman_active": true, "kinetic_energy": "Tb 93%"}, {"frequency_cm-1": 144, "symmetry": "B1u (∥ c)", "relative_intensity": 13, "raman_active": false, "kinetic_energy": "Tb 69%, S 31%"}, {"frequency_cm-1": 167, "symmetry": "B1u (∥ c)", "relative_intensity": 23, "raman_active": false, "kinetic_energy": "Tb 52%, S 48%"}, {"frequency_cm-1": 184, "symmetry": "B3u (∥ a)", "relative_intensity": 83, "raman_active": false, "kinetic_energy": "S 79%, Tb 21%", "motion": "stretches Tb–S"}, {"frequency_cm-1": 195, "symmetry": "Ag", "relative_intensity": null, "raman_active": true, "kinetic_energy": "S 95%", "motion": "stretches Tb–S"}, {"frequency_cm-1": 195, "symmetry": "B1u (∥ c)", "relative_intensity": 0, "raman_active": false, "kinetic_energy": "S 87%", "motion": "stretches Tb–S"}, {"frequency_cm-1": 197, "symmetry": "B2g", "relative_intensity": null, "raman_active": true, "kinetic_energy": "S 94%", "motion": "stretches Tb–S"}, {"frequency_cm-1": 198, "symmetry": "B2u (∥ b)", "relative_intensity": 36, "raman_active": false, "kinetic_energy": "S 91%", "motion": "stretches Tb–S"}, {"frequency_cm-1": 198, "symmetry": "B3u (∥ a)", "relative_intensity": 4, "raman_active": false, "kinetic_energy": "S 97%", "motion": "stretches Tb–S"}, {"frequency_cm-1": 201, "symmetry": "Au", "relative_intensity": null, "raman_active": false, "kinetic_energy": "S 82%, Tb 18%", "motion": "stretches Tb–S"}, {"frequency_cm-1": 202, "symmetry": "B1g", "relative_intensity": null, "raman_active": true, "kinetic_energy": "S 84%, Tb 16%", "motion": "stretches Tb–S"}, {"frequency_cm-1": 207, "symmetry": "B3u (∥ a)", "relative_intensity": 18, "raman_active": false, "kinetic_energy": "S 94%", "motion": "stretches Tb–S"}, {"frequency_cm-1": 207, "symmetry": "B2u (∥ b)", "relative_intensity": 100, "raman_active": false, "kinetic_energy": "S 80%, Tb 20%", "motion": "stretches Tb–S"}, {"frequency_cm-1": 208, "symmetry": "Ag", "relative_intensity": null, "raman_active": true, "kinetic_energy": "S 88%", "motion": "stretches Tb–S"}, {"frequency_cm-1": 219, "symmetry": "B1u (∥ c)", "relative_intensity": 75, "raman_active": false, "kinetic_energy": "S 81%, Tb 19%", "motion": "stretches Tb–S"}, {"frequency_cm-1": 221, "symmetry": "B3g", "relative_intensity": null, "raman_active": true, "kinetic_energy": "S 97%", "motion": "stretches Tb–S"}, {"frequency_cm-1": 225, "symmetry": "B2g", "relative_intensity": null, "raman_active": true, "kinetic_energy": "S 93%", "motion": "stretches Tb–S"}, {"frequency_cm-1": 226, "symmetry": "Au", "relative_intensity": null, "raman_active": false, "kinetic_energy": "S 95%", "motion": "stretches Tb–S"}, {"frequency_cm-1": 229, "symmetry": "B3g", "relative_intensity": null, "raman_active": true, "kinetic_energy": "S 94%"}, {"frequency_cm-1": 233, "symmetry": "Au", "relative_intensity": null, "raman_active": false, "kinetic_energy": "S 100%"}, {"frequency_cm-1": 235, "symmetry": "B1g", "relative_intensity": null, "raman_active": true, "kinetic_energy": "S 98%"}, {"frequency_cm-1": 235, "symmetry": "Ag", "relative_intensity": null, "raman_active": true, "kinetic_energy": "S 93%", "motion": "stretches Tb–S"}, {"frequency_cm-1": 240, "symmetry": "B2u (∥ b)", "relative_intensity": 9, "raman_active": false, "kinetic_energy": "S 97%", "motion": "stretches Tb–S"}, {"frequency_cm-1": 243, "symmetry": "Ag", "relative_intensity": null, "raman_active": true, "kinetic_energy": "S 99%", "motion": "stretches Tb–S"}, {"frequency_cm-1": 247, "symmetry": "B1g", "relative_intensity": null, "raman_active": true, "kinetic_energy": "S 95%", "motion": "stretches Tb–S"}, {"frequency_cm-1": 248, "symmetry": "B3g", "relative_intensity": null, "raman_active": true, "kinetic_energy": "S 98%", "motion": "stretches Tb–S"}, {"frequency_cm-1": 254, "symmetry": "B2g", "relative_intensity": null, "raman_active": true, "kinetic_energy": "S 92%"}, {"frequency_cm-1": 257, "symmetry": "B1u (∥ c)", "relative_intensity": 1, "raman_active": false, "kinetic_energy": "S 98%"}, {"frequency_cm-1": 260, "symmetry": "B2g", "relative_intensity": null, "raman_active": true, "kinetic_energy": "S 98%", "motion": "stretches Tb–S"}, {"frequency_cm-1": 264, "symmetry": "B3u (∥ a)", "relative_intensity": 2, "raman_active": false, "kinetic_energy": "S 96%", "motion": "stretches Tb–S"}, {"frequency_cm-1": 294, "symmetry": "B1u (∥ c)", "relative_intensity": 1, "raman_active": false, "kinetic_energy": "S 98%", "motion": "stretches Tb–S"}, {"frequency_cm-1": 297, "symmetry": "B2g", "relative_intensity": null, "raman_active": true, "kinetic_energy": "S 90%", "motion": "stretches Tb–S"}, {"frequency_cm-1": 300, "symmetry": "Ag", "relative_intensity": null, "raman_active": true, "kinetic_energy": "S 98%", "motion": "stretches Tb–S"}, {"frequency_cm-1": 306, "symmetry": "B3u (∥ a)", "relative_intensity": 9, "raman_active": false, "kinetic_energy": "S 86%", "motion": "stretches Tb–S"}, {"frequency_cm-1": 313, "symmetry": "Ag", "relative_intensity": null, "raman_active": true, "kinetic_energy": "S 98%", "motion": "stretches Tb–S"}, {"frequency_cm-1": 330, "symmetry": "B3u (∥ a)", "relative_intensity": 0, "raman_active": false, "kinetic_energy": "S 97%", "motion": "stretches Tb–S"}, {"frequency_cm-1": 347, "symmetry": "B1u (∥ c)", "relative_intensity": 0, "raman_active": false, "kinetic_energy": "S 99%", "motion": "stretches Tb–S"}, {"frequency_cm-1": 347, "symmetry": "B2g", "relative_intensity": null, "raman_active": true, "kinetic_energy": "S 99%", "motion": "stretches Tb–S"}]}, "ground_state": {"method": "r²SCAN", "program": "our DFT code", "energy_above_hull_meV_per_atom": 5, "magnetic_order_without_4f_moments": "none"}, "notes_on_the_results": {"notes": ["The second strongest line, at 184 cm⁻¹, is 83% as strong as the strongest, so a small error could make them change places.", "The Born charges, as means over directions and each element's atoms, are 3.95 for Tb and −2.63 for S. A line's dipole needn't follow from the mean Born charges, since their principal values run from −3.09 to −1.99 for S.", "The remaining notes are on the crystal's structure and ground state.", "The crystal lies 5 meV per atom above another structure of this formula, one from the Materials Project in space group Pnma too but with its atoms arranged differently.", "At its size, the gap in r²SCAN is typically 20 to 40% too narrow, by our tests, and can be under half the real one."]}, "run_times": {"this_property": ["Our DFT code, r²SCAN DFPT Γ-point phonons, permittivity and Born charges with their ground state (20 atoms, 48 k-points, 384-point k-mesh for the field's response in a reduced basis): 16 min on 16 vCPUs (Intel Xeon)."]}}